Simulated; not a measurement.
{"formula": "AgGaTe3", "space_group": "C2/c", "property": "Bader charges", "method": {"name": "r²SCAN+rVV10, with Bader's analysis of the density", "program": "our DFT code", "known_error": "In our tests on over 100 crystals, our DFT code's and VASP's mean charges of an element differed by 0.01 e in the median, and by about 0.3 e at most, in perchlorates, where our DFT code's match a calculation with all the electrons."}, "notes": ["Sites are numbered by element in the order of the structure's list, and are given only where an element's atoms differ by 0.05 e or more.", "A Bader charge is not an oxidation state: in a salt it's usually smaller, and in an alloy it also counts how the atoms share the space.", "Our own script averages the atoms' charges, and gives any maximum of the density on a bond between two like atoms of a non-metal or metalloid to those atoms.", "The values leave out spin–orbit coupling.", "The remaining notes are on the crystal's structure and ground state.", "r²SCAN+rVV10 puts Cu's and Ag's filled d levels too high, so such a compound's gap is typically 0.6 to 1.1 eV too narrow, and can close."], "caution": "The crystal's structure or ground state is in some doubt; see the notes after the results.", "values": {"mean_charges_e": {"Ag": 0.15, "Ga": 0.66, "Te": -0.27}, "charges_of_unlike_sites_e": {"Te1": -0.35, "Te2": -0.14, "Te3": -0.32}, "mean_basin_volumes_Å3": {"Ag": 22.0, "Ga": 17.3, "Te": 34.4}}, "structure": {"cell": {"a": 11.852, "b": 13.356, "c": 7.411, "beta": 103.7}, "sites": [["Ag", "8f", 0.1329, 0.1535, 0.2988], ["Ga", "4e", 0, 0.498, 0.25], ["Ga", "4e", 0, 0.8349, 0.25], ["Te", "8f", 0.1149, 0.2853, 0.5688], ["Te", "8f", 0.1212, 0.3885, 0.0395], ["Te", "8f", 0.1368, 0.0461, 0.9883]], "relaxed_in": "r²SCAN+rVV10", "starting_structure": "a calculated one from the Alexandria database"}, "ground_state": {"method": "r²SCAN+rVV10", "program": "our DFT code", "energy_above_hull_meV_per_atom": 88, "magnetic_order": "none"}, "notes_on_the_results": {"notes": ["The remaining notes are on the crystal's structure and ground state.", "The ground state's band edges weren't searched for again with spin–orbit coupling, so its gap with that may be too wide."]}, "run_times": {"this_property": ["Our DFT code, r²SCAN+rVV10 single point with Bader charges (20 atoms, 75 k-points): 40 s on 16 vCPUs (Intel Xeon)."]}}